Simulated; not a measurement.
{"subject": "a clean grain boundary", "material": "Ti (hcp)", "boundary": "(11-24)[1-100] symmetric tilt boundary", "method": "Plane-wave PAW DFT in our DFT code, at 0 K, without vibrations or spin–orbit coupling. The cell is a periodic bicrystal of 64 atoms, with two equivalent boundaries about 15 Å apart. r²SCAN relaxed its atoms (to 0.01 eV/Å, from a shaken start in place of the program's test for saddles) and its third vector, with the other two held at r²SCAN's bulk lattice. The boundary's energy is the bicrystal's excess over the perfect crystal, on the same k-points in the plane. The work of separation is the energy to part one boundary into two faces in the same repeat, so it has no plastic work and no larger reconstruction. The faces are as the cut leaves them, and may keep part of the boundary. r²SCAN relaxed the faces on a coarser mesh, and their energy is on the bicrystal's. The values in PBEsol and RPBE are single points on r²SCAN's structures, scaled evenly to each method's own bulk volume. The bicrystal's mesh has 84 k-points, a Gaussian smearing of 0.15 eV is extrapolated to none, and the smooth cutoff's middle is 450 eV in r²SCAN, 450 eV in PBEsol and 450 eV in RPBE. The search for lower electronic states was on for these energies.", "search": "Potentials only proposed the structures. 8,556 trials, many with annealing, varied the grains' slide and the boundary's number of atoms, in repeats of up to 2 coincidence cells. Most ran on the learned potential NEP89, and the learned potential PET-MAD ranked the best. The first two searches, which were independent, did not end on the same energy. No other form came close on the potential, and r²SCAN relaxed this one. The cut is the weakest that the potential found among 34 flat and wavy ones, with the two weakest compared in r²SCAN.", "lab_check": "This sort missed its lab check, of clean boundaries in metals. The median of three of our higher-energy boundaries stood for a polycrystal. The energies were measured hot, and ours are at 0 K. Works of separation are unchecked.", "our_tests": "These are of samples from all our crystals. Of 62 boundaries searched again, about three times as long and from other seeds, 4 fell by 3 to 5% in energy and no other by over 1%. In 30, grains 1.7 times as thick changed the energy by 1.3% on average (at most 6.5%), and the excess volume by 0.03 Å (10% of its mean). Relaxing 13 again, with no symmetry and the program's own tolerances and test for saddles, left 12 within 0.5%, while one grain of the other transformed. On six, VASP's r²SCAN was within 3% of our DFT code's in the work of separation, and in the energy within 4%, or 0.003 J/m² for a twin of 0.02.", "doubts": ["In our r²SCAN single points the ω phase lies about 15 meV an atom below hcp, so an ω-like core would be favoured.", "Some of these results are doubtful; see the notes after them."], "geometry": {"relation": "The upper grain is the lower one turned by 180° about the boundary's normal.", "disorientation_deg": 77, "lower_grain's_directions": {"x": "[1-100]", "y": "[22-4-3]"}, "r²SCAN_lattice_constants_A": [2.936, 2.936, 4.638], "in_series": ["symmetric tilt about [1-100], at 77° (the tilt angle, which is 0° on (0001))", "twins by 180° about the boundary's normal"]}, "boundary_energy_J_m2": {"r²SCAN": 0.407, "PBEsol": 0.41, "RPBE": 0.436}, "work_of_separation_J_m2": {"r²SCAN": 3.77, "PBEsol": 4.15, "RPBE": 3.37}, "agreement": "The methods agree on the sign of the boundary's energy, and span 7% of r²SCAN's value. The methods agree on the sign of the work of separation, and span 21% of r²SCAN's value.", "r²SCAN_plain_faces": {"about": "r²SCAN relaxed the perfect crystal's slab, 14 Å thick or more and in its smallest repeat, at the flat cut on this plane that the potential found weakest. Where the grains' planes differ, it's the mean of their two slabs. The work to those faces is the work of that cleaving less the boundary's energy. ", "work_of_cleaving_the_perfect_crystal_J_m2": 4.09, "work_of_separation_to_those_faces_J_m2": 3.69}, "r²SCAN_form": {"about": "A bond joins atoms within 3.52 Å. An atom is disturbed if its nearest shells, of twelve or more atoms, lie, as a root mean square, over a tenth of the shortest bond from their places in either grain. A hole's radius is the distance from its middle to the nearest nucleus. Counts are for one boundary.", "excess_volume_A3_per_A2": 0.16, "repeat_in_coincidence_cells": 1, "repeat's_area_A2": 38.0, "the_boundary's_plane_is": "a mirror", "disturbed_atoms_per_nm2": 52.6, "net_bonds_missing_per_nm2": 10.5, "bonds_cut_in_separation_per_nm2": 52.6, "shortest_distances_A": {"bicrystal": {"Ti–Ti": 2.74}, "bulk": {"Ti–Ti": 2.87}}, "roomiest_hole's_radius_A": {"bicrystal": 2.05, "bulk": 2.05}}, "r²SCAN_sites": {"about": "The 8 most disturbed of the boundary's unlike sites, and then the bulk's.", "columns": ["element", "height_over_the_boundary_A", "in_each_repeat", "bonds", "shortest_bond_A", "mean_bond_A", "voronoi_volume_A3"], "rows": [["Ti", 0.01, 2, 11, 2.75, 2.92, 17.2], ["Ti", -0.01, 2, 11, 2.75, 2.94, 18.4], ["Ti", 1.41, 4, 11, 2.76, 2.88, 17.1], ["Ti", 2.6, 4, 11, 2.74, 2.89, 17.0], ["Ti", 2.91, 4, 13, 2.76, 3.02, 18.4], ["Ti", 4.23, 4, 12, 2.78, 2.91, 17.3], ["Ti", 5.16, 4, 12, 2.74, 2.91, 17.1], ["Ti", 5.86, 4, 12, 2.8, 2.94, 18.0], ["Ti", "bulk", null, 12, 2.87, 2.9, 17.3]]}, "r²SCAN_structure": {"about": "The relaxed bicrystal, in Cartesian Å. One boundary lies at z = 14.50, and the other at about 0.", "cell": [[5.085, 0.0, 0.0], [0.0, 7.483, 0.0], [0.0, 0.0, 29.43]], "atoms": ["Ti 0.06 1.62 1.20", "Ti 2.48 5.36 1.20", "Ti 4.61 6.66 2.39", "Ti 3.02 2.92 2.39", "Ti 2.09 0.27 2.70", "Ti 0.46 4.01 2.70", "Ti 4.84 1.54 4.02", "Ti 2.79 5.28 4.02", "Ti 0.46 6.48 4.95", "Ti 2.08 2.74 4.95", "Ti 2.92 0.15 5.65", "Ti 4.71 3.89 5.65", "Ti 0.44 1.33 6.74", "Ti 2.10 5.07 6.74", "Ti 4.64 6.18 7.56", "Ti 2.99 2.44 7.56", "Ti 2.17 7.37 8.63", "Ti 0.37 3.62 8.63", "Ti 4.63 1.04 9.36", "Ti 3.00 4.78 9.36", "Ti 2.27 2.22 10.28", "Ti 0.27 5.96 10.28", "Ti 2.99 7.22 11.58", "Ti 4.64 3.48 11.58", "Ti 2.07 4.57 11.93", "Ti 0.48 0.83 11.93", "Ti 2.62 2.13 13.09", "Ti 5.01 5.87 13.09", "Ti 2.05 7.20 14.50", "Ti 0.50 3.46 14.50", "Ti 4.60 0.79 14.51", "Ti 3.03 4.53 14.51", "Ti 5.03 5.87 15.92", "Ti 2.60 2.13 15.92", "Ti 0.48 0.82 17.10", "Ti 2.06 4.56 17.10", "Ti 3.00 7.22 17.41", "Ti 4.63 3.47 17.41", "Ti 0.25 5.94 18.73", "Ti 2.30 2.20 18.73", "Ti 4.63 1.01 19.67", "Ti 3.00 4.75 19.67", "Ti 2.17 7.34 20.36", "Ti 0.37 3.60 20.36", "Ti 4.64 6.15 21.46", "Ti 2.98 2.41 21.46", "Ti 0.45 1.30 22.28", "Ti 2.09 5.04 22.28", "Ti 2.91 0.12 23.34", "Ti 4.71 3.86 23.34", "Ti 0.46 6.44 24.08", "Ti 2.08 2.70 24.08", "Ti 2.81 5.26 24.99", "Ti 4.81 1.52 24.99", "Ti 2.10 0.26 26.29", "Ti 0.45 4.00 26.29", "Ti 3.02 2.91 26.65", "Ti 4.61 6.65 26.65", "Ti 2.47 5.35 27.80", "Ti 0.08 1.61 27.80", "Ti 3.04 0.28 29.21", "Ti 4.59 4.02 29.21", "Ti 0.48 6.69 29.23", "Ti 2.06 2.95 29.23"]}, "notes_on_the_results": {"doubts": ["With all its atoms free, the cleaved cell's thin grains or its second boundary changed, and r²SCAN's work of separation was 3.32 J/m². So the half of it around that boundary was held, which can leave the work a few per cent high.", "On the final mesh the cleaved cell has a force of 0.4 eV/Å left, counting its held atoms.", "The grains are distorted even in their middles (an atom's neighbours lie up to 0.14 Å from their places), so the two boundaries interact. ", "62% of the cell's atoms fit neither grain, so this is a wide layer, perhaps of another phase, whose energy needn't be a sharp boundary's and may depend on the cell.", "In r²SCAN, PBEsol and RPBE the cleaved cell is spin-polarised."]}, "run_times": ["search for the boundary's low forms, on the learned potential NEP89 (in LAMMPS) and the learned potential PET-MAD, 4 runs: 743 to 997 s each on 16 vCPUs (AMD EPYC, Intel Xeon).", "r²SCAN relaxation of the bulk, in our DFT code (2 atoms): 21 s on 16 vCPUs (AMD EPYC).", "r²SCAN relaxation of one form of the boundary, with single points of it and of the perfect crystal, in our DFT code (64 atoms): 681 s on 16 vCPUs (AMD EPYC 9755).", "r²SCAN single points of the bicrystal and the perfect crystal, in our DFT code (64 atoms): 934 s on 16 vCPUs (AMD EPYC).", "search for the weakest cut, on the learned potential PET-MAD, 2 runs (64 atoms): 60 to 111 s each on 16 vCPUs (AMD EPYC, Intel Xeon).", "r²SCAN relaxation and single point of the cleaved cell, in our DFT code, 2 runs (64 atoms): 7,149 to 9,232 s each on 16 vCPUs (AMD EPYC).", "r²SCAN relaxation and single point of the cleaved cell, in our DFT code, 3 runs (32 to 64 atoms): 94 to 217 s each on one H100.", "PBEsol relaxation of the bulk, in our DFT code (2 atoms): 16 s on 16 vCPUs (AMD EPYC).", "PBEsol single points of the bicrystal and the perfect crystal, in our DFT code (64 atoms): 20 s on one H100.", "PBEsol single point of the cleaved cell, in our DFT code (64 atoms): 41 s on one H100.", "RPBE relaxation of the bulk, in our DFT code (2 atoms): 20 s on 16 vCPUs (AMD EPYC).", "RPBE single points of the bicrystal and the perfect crystal, in our DFT code (64 atoms): 20 s on one H100.", "RPBE single point of the cleaved cell, in our DFT code (64 atoms): 57 s on one H100.", "search for the perfect crystal's weakest flat cut, on the learned potential PET-MAD (32 atoms): 19 s on 8 vCPUs (AMD EPYC)."]}